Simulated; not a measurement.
{"formula": "FeRh5", "space_group": "Cmmm", "property": "orbital make-up of the electronic states", "method": {"name": "r²SCAN, with Löwdin's projections of the states", "program": "our DFT code", "known_error": "In our tests on 61 crystals, our DFT code and VASP agreed within 0.05 eV on a centre and 1 point on a share nine times in ten, but another choice of orbitals often changes a share by 10 to 60% of itself, and typically moves a centre by 0.1 eV, or by 0.3 for an early metal's d and 0.7 for a metal's p."}, "notes": ["Our DFT code projects the states on free atoms' orbitals, made orthogonal by Löwdin's method, and our own script averages over energy, so counts and shares are approximate.", "A shell's centre is the mean energy of the middle 80% of its filled states, over all its element's atoms, and its marks are the means around their 10% and 90% points. Its count includes its share of the bonds, so a formally empty shell has one too.", "Energies are from the Fermi level, and states are counted down to −12 eV. A shell may have gaps between its marks, so its centre is a mean and needn't be a level. Weight in a distant band can pull a mark far out, and the centre too.", "Densities of states are of both spins, and are converged to about 5%, except beside narrow peaks and in dips. Those at the Fermi level are averaged over about 0.1 eV, so beside a steep edge they take in its tail.", "The rest of the states lies in shells that aren't named, such as most elements' outer s, or in no orbital, as between the atoms. Most metals' empty p shells aren't projected on, so their neighbours' counts and shares take in part of that weight.", "The remaining notes are on the crystal's structure and ground state.", "r²SCAN puts the magnetic metals Cr, Fe and Co too low in energy beside many of their compounds, so one that has been made can seem unstable, most of all where that element is among its competing phases.", "r²SCAN can give a metal moments that are too large, or that the real one lacks, and can choose the wrong order."], "values": {"filled_shells": {"Fe 3d": {"electrons_per_atom": 6.4, "centre_eV": -3.65, "lower_mark_eV": -5.5, "upper_mark_eV": -1.0}, "Rh 4d": {"electrons_per_atom": 8.2, "centre_eV": -2.98, "lower_mark_eV": -5.4, "upper_mark_eV": -0.6}}, "states_at_the_fermi_level_per_eV_per_atom": 1.04, "mean_states_per_eV_per_atom_in_ranges_from_the_fermi_level": {"−1.5 to 0 eV": 1.31, "−0.3 to 0 eV": 1.1, "0 to 0.3 eV": 1.11, "0 to 1.5 eV": 1.13}, "shares_at_the_fermi_level_percent": {"Rh 4d": 83, "Fe 3d": 8, "the rest": 9}, "states_at_the_fermi_level_per_eV_per_atom_of_its_element": {"Fe 3d": 0.52, "Rh 4d": 1.04}}, "structure": {"cell": {"a": 3.778, "b": 11.361, "c": 3.784}, "sites": [["Fe", "2a", 0, 0, 0], ["Rh", "2c", 0.5, 0, 0.5], ["Rh", "4i", 0, 0.335, 0], ["Rh", "4j", 0, 0.1652, 0.5]], "relaxed_in": "r²SCAN", "starting_structure": "a calculated one from the Open Quantum Materials Database"}, "ground_state": {"method": "r²SCAN", "program": "our DFT code", "energy_above_hull_meV_per_atom": 24, "magnetic_order": "antiferromagnetic"}, "notes_on_the_results": {"notes": ["Within 1.5 eV of the Fermi level the density of states, per eV and atom and averaged over about 0.1 eV, is highest (1.71) at +1.20 eV. Within 1.5 eV of the Fermi level it is lowest (0.61) at the upper end of that range."]}, "run_times": {"this_property": ["Our DFT code, r²SCAN single point with density of states (12 atoms, 500 k-points, 2,916-point k-mesh for the density of states, spin-polarised): 69 s on 16 vCPUs (AMD EPYC)."]}}